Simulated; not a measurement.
{"formula": "NaFe2Mo3O12", "space_group": "P-1", "property": "relaxed structure and formation energy", "method": {"name": "r²SCAN+U (U = 2.5 eV on Fe and 2.7 eV on Mo)", "program": "dft", "known_error": "On oxides and halides with a U in our tests, it missed measured formation enthalpies by 0.03 eV per atom and volumes by 1% on average. Its competing phases and elements may have used one too. Put on one zero, their energies agreed within 0.13 meV per atom in nine of ten, but about one magnetic run in fifty ended in another state."}, "notes": ["DFT took every step of the relaxation. No distortion of lower symmetry was looked for, except any that an order of spins or orbitals brings, so the crystal may be unstable against one.", "The hull is built from a list of measured and predicted phases of these elements, in the same method. Most of those were relaxed by a learned potential and then loosely by DFT, which in a few left the potential's cell as it was.", "The energies of the metals with a U, and of O₂, F₂ and Cl₂, each have a shift that is fitted to measured formation enthalpies.", "A label such as Fe1 counts that element's sites, in the structure's order.", "The formation energy is relative to bcc Na, Fe's fitted energy, Mo's fitted energy and O₂'s fitted energy.", "Its gap is called direct or indirect in the zone of the magnetic cell, which is twice as large as the crystal's primitive cell and folds its bands.", "In our tests on oxides, the gap in r²SCAN with a U missed measured ones by 0.5 eV on average, and was about as often too wide as too narrow.", "r²SCAN+U can choose the wrong magnetic order, or give one to a crystal that really has none."], "caution": "Some of these results are doubtful; see the notes after them.", "values": {"formation_energy_eV_per_atom": -1.913, "energy_above_hull_meV_per_atom": 9, "band_gap_eV": 0.54, "gap_is_direct": true, "least_direct_gap_eV": 0.54, "density_g_per_cm3": 3.92, "volume_Å3_per_atom": 14.48, "magnetic_order": "antiferromagnetic", "kind_of_order_is_decided_in_this_method": true, "net_moment_μB_per_formula_unit": 0.0, "dimensions_of_bonding": 3, "is_polar": false, "nearest_neighbours_Å": {"Mo–O": 1.72, "Fe–O": 1.95, "Na–O": 2.33}, "neighbours": {"Na": "8 O at 2.33 to 3.11 Å", "Fe1": "6 O at 1.95 to 2.06 Å [FeO₆ octahedron, angles 85 to 95°]", "Fe2": "6 O at 2.01 to 2.30 Å [FeO₆ octahedron, uneven bonds, angles 75 to 102°]", "Mo1, Mo2 and Mo3": "4 O at 1.72 to 1.85 Å [MoO₄ tetrahedron, angles 106 to 113°]", "O1, O5, O7 and O8": "1 Mo at 1.74 to 1.81 Å and 1 Fe at 1.95 to 2.05 Å (Mo–O–Fe 149 to 167°)", "O2, O10 and O11": "1 Mo at 1.76 to 1.78 Å, 1 Fe at 2.01 to 2.05 Å (Mo–O–Fe 127 to 148°) and 1 Na at 2.71 to 2.95 Å", "O3": "1 Mo at 1.73 Å and 2 Na at 2.34 Å", "O4": "1 Mo at 1.72 Å and 1 Na at 2.33 Å", "O6": "1 Mo at 1.79 Å and 2 Fe at 2.06 and 2.30 Å", "O9": "1 Mo at 1.85 Å, 2 Fe at 1.97 and 2.19 Å and 1 Na at 3.11 Å", "O12": "1 Mo at 1.77 Å, 1 Fe at 2.12 Å (Mo–O–Fe 134°) and 1 Na at 2.63 Å"}, "shortest_distances_of_other_pairs_Å": {"Fe–Fe": 3.26, "Fe–Mo": 3.38, "Na–Mo": 3.44, "Na–Na": 3.52, "Na–Fe": 3.92}, "lowest_mixture_of_other_formulas": [{"formula": "Fe2Mo3O12", "space_group": "Pbcn", "share_of_atoms": 0.472, "formation_energy_eV_per_atom": -1.854, "structure_is_from": "the Materials Project"}, {"formula": "Na2Mo2O7", "space_group": "Cmce", "share_of_atoms": 0.306, "formation_energy_eV_per_atom": -2.091, "structure_is_from": "the Materials Project"}, {"formula": "Fe2O3", "space_group": "R-3c", "share_of_atoms": 0.139, "formation_energy_eV_per_atom": -1.703, "structure_is_from": "the Materials Project"}, {"formula": "MoO2", "space_group": "P4_2/mnm", "share_of_atoms": 0.083, "formation_energy_eV_per_atom": -2.052, "structure_is_from": "the Materials Project"}], "energy_above_that_mixture_meV_per_atom": 9}, "measured": ["Measured at an unlisted temperature: a = 6.834 Å, b = 6.893 Å, c = 11.667 Å, α = 76.23°, β = 75.78° and γ = 87.76° (Muessig et al., Acta Crystallographica B, 2003; COD 2103980). The relaxed volume is 0.7% larger. In the measured cell, the relaxed fractional coordinates put every atom within 0.17 Å of its measured place.", "Measured: volume 14.37 Å³/atom (293 K, diffraction).", "Measured: volume 14.33 Å³/atom (293 K, diffraction)."], "structure": {"cell": {"a": 6.828, "b": 6.884, "c": 11.704, "alpha": 77.03, "beta": 76.6, "gamma": 88.94}, "sites": [["Na", "2i", 0.1849, 0.11, 0.3705], ["Fe", "2i", 0.3088, 0.7947, 0.9069], ["Fe", "2i", 0.3198, 0.1873, 0.6889], ["Mo", "2i", 0.2041, 0.7052, 0.2422], ["Mo", "2i", 0.2492, 0.255, 0.9998], ["Mo", "2i", 0.3451, 0.7473, 0.6035], ["O", "2i", 0.0074, 0.7504, 0.9289], ["O", "2i", 0.0191, 0.1659, 0.7137], ["O", "2i", 0.1499, 0.842, 0.5385], ["O", "2i", 0.1723, 0.4505, 0.2922], ["O", "2i", 0.2835, 0.7612, 0.0797], ["O", "2i", 0.2768, 0.0962, 0.895], ["O", "2i", 0.3054, 0.4914, 0.66], ["O", "2i", 0.3297, 0.4993, 0.9196], ["O", "2i", 0.3505, 0.8638, 0.7305], ["O", "2i", 0.3871, 0.7959, 0.3035], ["O", "2i", 0.3862, 0.1755, 0.1122], ["O", "2i", 0.4184, 0.2024, 0.5012]], "relaxed_in": "r²SCAN+U (U = 2.5 eV on Fe and 2.7 eV on Mo)", "before_relaxation": {"source": "a measured one from the Crystallography Open Database", "space_group": "P-1", "cell": {"a": 6.834, "b": 6.893, "c": 11.667, "alpha": 76.23, "beta": 75.78, "gamma": 87.76}, "sites": [["Na", "2i", 0.1862, 0.104, 0.3577], ["Fe", "2i", 0.3054, 0.7959, 0.9083], ["Fe", "2i", 0.3263, 0.1913, 0.6926], ["Mo", "2i", 0.1951, 0.7002, 0.2468], ["Mo", "2i", 0.2483, 0.2528, 0.9993], ["Mo", "2i", 0.3485, 0.7478, 0.6045], ["O", "2i", 0.0024, 0.7534, 0.9214], ["O", "2i", 0.0346, 0.1756, 0.7016], ["O", "2i", 0.1525, 0.8439, 0.5413], ["O", "2i", 0.1767, 0.4463, 0.2941], ["O", "2i", 0.2605, 0.7659, 0.0864], ["O", "2i", 0.2737, 0.1086, 0.8858], ["O", "2i", 0.3092, 0.4937, 0.6674], ["O", "2i", 0.3304, 0.4972, 0.9212], ["O", "2i", 0.3607, 0.8737, 0.724], ["O", "2i", 0.3816, 0.7899, 0.3038], ["O", "2i", 0.3886, 0.1662, 0.1086], ["O", "2i", 0.4227, 0.2084, 0.5084]]}}, "notes_on_the_results": {"notes": ["Through its 8 O, Na shares edges with 1 Na, 2 Fe and 2 Mo, and corners with 2 Fe and 4 Mo. Through its 6 O, Fe1 shares edges with 1 Na and 1 Fe, and corners with 6 Mo. Through its 6 O, Fe2 shares edges with 1 Na and 1 Fe, and corners with 2 Na and 6 Mo. Through its 4 O, Mo1 shares an edge with 1 Na, and corners with 1 Na and 3 Fe. Through its 4 O, Mo2 shares corners with 1 Na and 5 Fe. Through its 4 O, Mo3 shares an edge with 1 Na, and corners with 2 Na and 4 Fe.", "Started from a learned potential's guess instead, DFT ends with 28 of the 36 atoms over 0.15 Å from the places that are given, by up to 0.49 Å for O, in a cell that is strained by up to 3%. That is 23 meV lower for all 36 atoms together, though on another k-mesh.", "Another structure of this formula, one from the Materials Project in space group P-1 too, lies 4 meV per atom below the crystal, which counts as a tie, and has nearly the same volume.", "Occupations of the d shells' natural orbitals, out of 1 for each spin, with U = 2.5 eV on Fe and 2.7 eV on Mo: Fe1, majority 0.99 × 4, 0.98 and minority 0.25, 0.21, 0.10 × 2, 0.08; Fe2, majority 1.00, 0.99 × 2, 0.98 × 2 and minority 0.94, 0.12, 0.08, 0.04 × 2; Mo1, majority 0.41 × 3, 0.39, 0.37 and minority 0.41, 0.40, 0.39, 0.38, 0.37; Mo2, 0.40 × 2, 0.39 × 2, 0.38 in both spins. Other sites are left out.", "The electrons with a U may settle in several states, and this is the lowest that a search found in this cell."]}, "run_times": {"relaxation_and_ground_state": ["The learned potential PET-OMat, first guess at the structure, which DFT may not use (36 atoms): 12 s on 4 vCPUs (Intel Xeon).", "r²SCAN+U single point, 7 runs (spin-polarised): from 28 s (72 atoms, 6 k-points, light settings) to 2.1 min (36 atoms, 24 k-points) on 4 vCPUs, summing to 7.8 min.", "r²SCAN+U single point, 2 runs (spin-polarised): 4 s (72 atoms, 9 k-points, light settings) and 5 s (36 atoms, 96 k-points) on one H100 GPU.", "r²SCAN+U single point, 99 runs: from 12 s (72 atoms, 9 k-points, spin-polarised, light settings) to 7.2 min (72 atoms, 48 k-points, spin-polarised) on 16 vCPUs, summing to 2.3 h.", "r²SCAN+U search for the lowest filling of the orbitals, 2 runs (36 atoms, 9 k-points, spin-polarised, light settings): 22 to 26 min each on 4 vCPUs (Intel Xeon).", "r²SCAN+U search for the lowest filling of the orbitals, 2 runs (72 atoms, spin-polarised, light settings): 21 s (4 k-points) and 56 s (9 k-points) on 16 vCPUs (AMD EPYC).", "r²SCAN+U relaxation, 7 runs (spin-polarised): from 59 s (36 atoms, 40 k-points, 8 steps) to 4.2 min (36 atoms, 50 k-points, 8 steps) on 16 vCPUs, summing to 16 min.", "r²SCAN+U relaxation (72 atoms, 3×3×3 k-mesh, spin-polarised, 7 steps): 9 s on one H100 GPU.", "r²SCAN+U single point with band energies (72 atoms, 48 k-points, bands at 74 k-points, spin-polarised): 8 s on one H100 GPU.", "r²SCAN+U single point with band energies (72 atoms, 48 k-points, bands at 7 k-points, spin-polarised): 78 s on 16 vCPUs (AMD EPYC).", "Together these used 45 vCPU-hours and 27 s of an H100."]}}